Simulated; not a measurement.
{"formula": "Ag3Cu2F7", "space_group": "I4/mmm", "property": "electric field gradients and quadrupole couplings", "method": {"name": "r²SCAN+U (U = 3 eV on Cu)", "program": "dft", "known_error": "In our tests on 74 crystals, none a known magnet or with a U, 83 quadrupole couplings lay typically 10% from the measured ones, but small ones can be far off, and in four salts with nearly degenerate d orbitals Fe's Mössbauer splittings were mostly 1.6 to 3 times too large."}, "notes": ["The gradients are for atoms at rest. Vzz is the tensor's principal value of largest size. A coupling is the size of eQVzz/h, for the isotope's tabulated quadrupole moment Q (Stone, IAEA, INDC(NDS)-0833, 2021). A site's number counts its element's sites in the structure's order.", "The gradients are those of the magnetic state, whose order, uneven filling of the orbitals or slight distortion can give a site a gradient or an asymmetry that the structure's symmetry forbids. Where it makes a site's atoms differ, the largest is given. An NQR line leaves out the hyperfine field of that order, which would split it.", "The remaining notes are on the crystal's structure and ground state.", "In our tests on five chlorides and bromides, the gap in r²SCAN with a U was up to 1.5 eV too narrow. We have tested no fluoride, whose gap may be several eV too narrow.", "r²SCAN+U can choose the wrong magnetic order, or give one to a crystal that really has none.", "Where Cu is beyond divalent, the gap and the moments can be false: r²SCAN with a U gave both to LaCuO₃, whose films are paramagnetic metals (Wang et al., arXiv:2504.07369, 2025)."], "caution": "The crystal's structure or ground state is in some doubt; see the notes after the results.", "structure": {"cell": {"a": 4.102, "c": 18.81}, "sites": [["Ag", "2a", 0, 0, 0], ["Ag", "4e", 0, 0, 0.1792], ["Cu", "4e", 0, 0, 0.3993], ["F", "2b", 0, 0, 0.5], ["F", "4e", 0, 0, 0.2998], ["F", "8g", 0, 0.5, 0.0959]], "relaxed_in": "r²SCAN+U (U = 3 eV on Cu)", "starting_structure": "a calculated one from the Alexandria database"}, "values": {"sites": {"Ag1": {"Vzz_1e21_V_per_m2": 0.41, "asymmetry": 0.0}, "Ag2": {"Vzz_1e21_V_per_m2": -5.16, "asymmetry": 0.0}, "Cu": {"Vzz_1e21_V_per_m2": 29.0, "asymmetry": 0.0, "Vzz_axis": "along c (towards a neighbouring F)", "isotope": "63Cu", "quadrupole_coupling_size_MHz": 154, "highest_NQR_line_MHz": 77.2}, "F1": {"Vzz_1e21_V_per_m2": 13.7, "asymmetry": 0.0}, "F2": {"Vzz_1e21_V_per_m2": 11.3, "asymmetry": 0.0}, "F3": {"Vzz_1e21_V_per_m2": 5.42, "asymmetry": 0.57}}}, "ground_state": {"method": "r²SCAN+U", "program": "dft", "energy_above_hull_meV_per_atom": 51, "magnetic_order": "antiferromagnetic"}, "notes_on_the_results": {"notes": ["By Löwdin's projections, Cu's d orbitals hold 9.16 electrons, and dxy + dx²−y² − (dxz + dyz)/2 − dz² is +0.80, with z along the axis of Vzz. These counts move charge from anions to cations, so they compare only between sites with like neighbours, and to about 0.03 electron. A positive imbalance makes Vzz more positive, but uneven p orbitals, which aren't counted, often outweigh it.", "The remaining notes are on the crystal's structure and ground state.", "The electrons with a U may settle in several states, and this is the lowest that a search found in this cell."]}, "run_times": {"this_property": ["r²SCAN+U single point with electric field gradients (24 atoms, 128 k-points, spin-polarised): 37 s on 16 vCPUs (AMD EPYC).", "r²SCAN+U single point (24 atoms, 128 k-points, spin-polarised): 58 s on 16 vCPUs (AMD EPYC).", "Together these used 25 vCPU-minutes."]}}